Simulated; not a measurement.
{"formula": "C14H14CoO7", "space_group": "C2/c", "property": "Bader charges", "method": {"name": "r²SCAN+rVV10, with Bader's analysis of the density", "program": "our DFT code", "known_error": "In our tests on over 100 crystals, our DFT code's and VASP's mean charges of an element differed by 0.01 e in the median, and by about 0.3 e at most, in perchlorates, where our DFT code's match a calculation with all the electrons."}, "notes": ["Sites are numbered by element in the order of the structure's list, and are given only where an element's atoms differ by 0.05 e or more.", "A Bader charge is not an oxidation state: in a salt it's usually smaller, and in an alloy it also counts how the atoms share the space.", "Our own script averages the atoms' charges, and gives any maximum of the density on a bond between two like atoms of a non-metal or metalloid to those atoms.", "The remaining notes are on the crystal's structure and ground state.", "Without a U, the gap in r²SCAN+rVV10 of a compound with moments on an open d shell can be several times too narrow.", "r²SCAN+rVV10 can choose the wrong magnetic order, or give one to a crystal that really has none."], "caution": "The crystal's structure or ground state is in some doubt; see the notes after the results.", "values": {"mean_charges_e": {"Co": 1.43, "H": 0.32, "C": 0.22, "O": -1.28}, "charges_of_unlike_sites_e": {"H1": 0.65, "H2": 0.05, "H3": 0.09, "H4": 0.05, "H5": 0.08, "H6": 0.65, "H7": 0.66, "C1": 1.71, "C2": -0.02, "C3": -0.03, "C4": -0.03, "C5": -0.03, "C6": 1.69, "C7": -0.03, "C8": -0.03, "C9": -0.04, "C10": -0.03}, "mean_basin_volumes_Å3": {"Co": 9.2, "H": 4.2, "C": 9.9, "O": 16.3}}, "structure": {"cell": {"a": 6.744, "b": 31.687, "c": 6.09, "beta": 96.06}, "sites": [["Co", "4a", 0, 0, 0], ["H", "8f", 0.0326, 0.4387, 0.3806], ["H", "8f", 0.097, 0.2091, 0.0975], ["H", "8f", 0.0881, 0.1311, 0.0974], ["H", "8f", 0.1053, 0.2673, 0.4293], ["H", "8f", 0.1146, 0.3451, 0.4356], ["H", "8f", 0.1772, 0.4911, 0.2188], ["H", "8f", 0.2201, 0.4588, 0.7001], ["C", "4e", 0, 0.6029, 0.25], ["C", "4e", 0, 0.65, 0.25], ["C", "4e", 0, 0.7386, 0.25], ["C", "4e", 0, 0.7851, 0.25], ["C", "4e", 0, 0.8736, 0.25], ["C", "4e", 0, 0.9204, 0.25], ["C", "8f", 0.0493, 0.1486, 0.9462], ["C", "8f", 0.051, 0.1923, 0.9456], ["C", "8f", 0.0579, 0.2841, 0.5698], ["C", "8f", 0.0627, 0.3278, 0.5721], ["O", "4e", 0, 0.4569, 0.25], ["O", "8f", 0.0227, 0.0612, 0.9354], ["O", "8f", 0.1052, 0.4158, 0.6198], ["O", "8f", 0.2149, 0.0126, 0.2804]], "relaxed_in": "r²SCAN+rVV10", "starting_structure": "a measured one from the Crystallography Open Database"}, "ground_state": {"method": "r²SCAN+rVV10", "program": "our DFT code", "energy_above_hull_meV_per_atom": 128, "magnetic_order": "antiferromagnetic"}, "notes_on_the_results": {"notes": ["The remaining notes are on the crystal's structure and ground state.", "In its magnetic order, a distortion strains the crystal by up to 0.3% and shifts atoms by up to 0.02 Å, which is averaged out in the structure that is given."]}, "run_times": {"this_property": ["Our DFT code, r²SCAN+rVV10 single point with Bader charges, with its SCF unconverged (144 atoms, 36 k-points, spin-polarised): 28 min on 16 vCPUs (AMD EPYC).", "Our DFT code, r²SCAN+rVV10 single point with Bader charges (144 atoms, 36 k-points, spin-polarised): 33 min on 32 vCPUs (Intel Xeon).", "Together these used 25 vCPU-hours."]}}